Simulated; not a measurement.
{"formula": "TaIrCu4", "space_group": "F-43m", "property": "relaxed structure and formation energy", "method": {"name": "r²SCAN", "program": "dft", "known_error": "On alloys and other crystals with few anions or none in our tests, it missed measured formation enthalpies by 0.05 eV per atom and volumes by 1.5% on average. Its competing phases and elements may have used any of our builds. Put on one zero, their energies agreed within 0.13 meV per atom in nine of ten, but about one magnetic run in fifty ended in another state."}, "notes": ["A learned potential took the relaxation's first steps, and DFT finished it. No distortion of lower symmetry was looked for, except any that an order of spins or orbitals brings, so the crystal may be unstable against one.", "The values with spin–orbit coupling rest on a further run, with no atom moved. All the others leave it out.", "The hull is built from a list of measured and predicted phases of these elements, in the same method. Most of those were relaxed by a learned potential and then loosely by DFT, which in a few left the potential's cell as it was.", "In our tests the cohesive energies of 22 transition metals missed by 0.4 eV per atom on average, and a compound carries its elements' errors in proportion.", "The states at the Fermi level are averaged over about 0.1 eV.", "The formation energy is relative to bcc Ta, fcc Ir and fcc Cu.", "Our list of phases has no other structure of this formula, so none was compared."], "structure": {"cell": {"a": 6.704}, "sites": [["Ta", "4a", 0, 0, 0], ["Ir", "4c", 0.25, 0.25, 0.25], ["Cu", "16e", 0.6246, 0.6246, 0.6246]], "relaxed_in": "r²SCAN", "before_relaxation": {"source": "a calculated one from the Alexandria database", "space_group": "F-43m", "cell": {"a": 6.774}, "sites": [["Ta", "4a", 0, 0, 0], ["Ir", "4c", 0.25, 0.25, 0.25], ["Cu", "16e", 0.6247, 0.6247, 0.6247]]}}, "values": {"formation_energy_eV_per_atom": -0.171, "energy_above_hull_meV_per_atom": 47, "cohesive_energy_eV_per_atom": 5.28, "band_gap_eV": 0.0, "states_at_fermi_level_per_eV_per_atom": 0.15, "unenhanced_sommerfeld_coefficient_mJ_per_K2_per_mol_of_atoms": 0.36, "density_g_per_cm3": 13.83, "volume_Å3_per_atom": 12.55, "magnetic_order": "none", "formation_energy_with_spin_orbit_eV_per_atom": -0.174, "band_gap_with_spin_orbit_eV": 0.0, "states_at_fermi_level_with_spin_orbit_per_eV_per_atom": 0.16, "dimensions_of_bonding": 3, "is_polar": false, "nearest_neighbours_Å": {"Cu–Cu": 2.36, "Ir–Cu": 2.78, "Ta–Cu": 2.78}, "neighbours": {"Ta": "12 Cu at 2.78 Å and 4 Ir at 2.90 Å", "Ir": "12 Cu at 2.78 Å and 4 Ta at 2.90 Å", "Cu": "6 Cu (3 at 2.36 and 3 at 2.38 Å), 3 Ir at 2.78 Å and 3 Ta at 2.78 Å [icosahedron]"}, "lowest_mixture_of_other_formulas": [{"formula": "Cu", "share_of_atoms": 0.667}, {"formula": "TaIr", "space_group": "Cmcm", "share_of_atoms": 0.333, "formation_energy_eV_per_atom": -0.652, "structure_is_by_analogy": true}], "energy_above_that_mixture_meV_per_atom": 47}, "notes_on_the_results": {"notes": ["The TaIr in the mixture lies 11 meV per atom below a measured form, which is in space group Pmma (COD 1523600).", "No lower state came from starting with parallel or opposed spins.", "It has no gap, as the valence and conduction bands overlap, by at least 0.44 eV.", "With spin–orbit coupling it has no gap, as the valence and conduction bands overlap by at least 0.41 eV. Without it there is none, as they overlap by at least 0.44 eV. The two overlaps come from different k-points, so a change in them needn't all be the coupling's."]}, "run_times": {"relaxation_and_ground_state": ["The learned potential PET-MAD, first guess at the structure, which DFT may not use (6 atoms): 11 s on 4 vCPUs (AMD EPYC).", "r²SCAN single point, 9 runs: from 4 s (6 atoms, 432 k-points, light settings) to 17 s (12 atoms, 256 k-points, spin-polarised, light settings) on 4 vCPUs, summing to 72 s.", "r²SCAN relaxation (6 atoms, 8×8×8 k-mesh, 4 steps): 6 s on 4 vCPUs (AMD EPYC).", "r²SCAN single point with band energies, 3 runs (6 atoms, 9×9×9 k-mesh): from 6 s (bands at 9 k-points) to 19 s (bands at 332 k-points) on 4 vCPUs (AMD EPYC), summing to 33 s.", "r²SCAN single point with density of states (6 atoms, 6×6×6 k-mesh, 12×12×12 k-mesh for the density of states): 8 s on 4 vCPUs (AMD EPYC).", "r²SCAN+SOC single point with density of states (6 atoms, 6×6×6 k-mesh, 12×12×12 k-mesh for the density of states): 9 s on 16 vCPUs (Intel Xeon).", "r²SCAN+SOC single point with band energies (6 atoms, 6×6×6 k-mesh, bands at 8 k-points): 9 s on 4 vCPUs (AMD EPYC).", "Together these used 12 vCPU-minutes."]}}